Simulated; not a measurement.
{"subject": "Diffusion of Ta's own atoms along the Σ9 (114)[1-10] symmetric tilt boundary of Ta (bcc)", "series": ["Solutes and the host's own atoms diffusing along the Σ9 (114)[1-10] symmetric tilt boundary of Ta (bcc), in which the moving element changes", "Diffusion of the host's own atoms along grain boundaries of Ta (bcc), in which the boundary changes", "Diffusion of the host's own atoms along the Σ9 (114)[1-10] symmetric tilt boundary of metals, in which the host changes"], "method": "Plane-wave PAW r²SCAN, at a cutoff of 330 eV, with no spin–orbit coupling, zero-point energy, tunnelling or entropy. The periodic cell has 100 sites and one defect, 8.6 Å from its images. Its size is fixed, as are the atoms at its second boundary, 13.2 Å away. The perfect crystal's cell has 128 sites, and meshes that are about as dense. A learned potential proposed the defect's forms and the hops between them, some of several atoms at once, within about 4.5 Å of the boundary. An optimiser of ours then relaxed on r²SCAN's forces the forms that might be lowest, and the forms and saddles of the lowest routes, aiming at 0.03 eV/Å, on 6 k-points and with a Gaussian smearing of 0.25 eV. Those runs had no spin. For some lesser hop it found only a path that stays under the route's top, and no saddle. Hops in which atoms pass from site to site in a ring round the cell were left out. Each relaxed hop was traced from end to end, in steps that move no atom by more than about 1 Å, so a short one may have no points but its ends and its top. No frequencies were calculated. Each energy is a single point on 29 k-points, with a search for lower electronic states, extrapolated from a smearing of 0.15 eV. There the program solves a few k-points and interpolates to the rest, and the search's trials take a coarser mesh. The other methods are such single points on r²SCAN's deciding structures, on 29 k-points, scaled to their own volume of Ta: PBEsol (300 eV, lengths × 0.9924) and RPBE (300 eV, lengths × 1.0104). Lengths, charges and moments are r²SCAN's. A route is a chain of hops that carries the defect on without end, at least partly along the named direction, and its migration barrier is its highest point over that defect's lowest form. An activation energy adds the cost of forming that defect, with the host's atoms taken from or given to the perfect crystal.", "known_errors": "In random cases without a gap, a second search, twice as hard and on another potential, changed the easiest direction's value by 0.03 eV on average (2% of the mean value), and by over 0.1 eV in 4 of 32, and the other direction's by 0.02 eV on average (1% of the mean value), and by over 0.1 eV in 3 of 32. In tests, mostly of metals' grain boundaries, a new search in a cell of about twice the area changed the easiest direction's value by 0.15 eV on average (8% of the mean value), and by over 0.1 eV in 7 of 12, and the other direction's by 0.13 eV on average (6% of the mean value), and by over 0.1 eV in 3 of 11. One ordered boundary or interface at 0 K isn't a real one, which is more disordered and has many routes.", "lab_check": "This sort missed its lab check, of activation energies in metals. Differences between guests in one metal were off by 0.41 eV, or 148% of their measured size. Differences between metals' self-diffusion were off by 0.50 eV, or 54% of their measured size. Most guests' measurements are of the triple product, which includes segregation, and were compared with the route's top over the guest in the perfect crystal. The median of three of our higher-energy boundaries stood for a polycrystal. Each was taken in its easiest direction, though a real polycrystal needs the harder ones too.", "clean_boundary": {"method": "r²SCAN", "crystal": "bcc", "sigma": 9, "disorientation_deg": 38.94, "energy_J_m2": 1.257, "excess_volume_A": 0.2, "work_of_separation_J_m2": 4.51, "roomiest_hole_radius_A": 2.11, "roomiest_hole_radius_in_the_bulk_A": 1.85, "repeat_in_coincidence_cells": 3, "found_by": "A search of 17,600 trials on interatomic potentials, ranked by the learned PET-MAD, varied the grains' slide, the boundary's number of atoms and its repeat, at the crystal's composition. r²SCAN relaxed the lowest candidates, and this is the lowest of those that ended soundly, or the simplest that ties with it."}, "doubts": ["Some of these results are doubtful; see the notes after them."], "in_the_perfect_crystal": [{"defect": "the Ta vacancy", "searched": {"PET-MAD": {"starts": 5, "forms": 1, "paths": 2}, "r²SCAN": {"forms": 1, "paths": 1}}, "forms": [{"form": "A", "emptiest_Ta_site_before_it_was_emptied": {"neighbours_A": {"Ta": [2.86, 2.86, 2.86, 2.86, 2.86, 2.86, 2.86, 2.86, 3.3, 3.3, 3.3, 3.3, 3.3, 3.3]}, "next_atom_beyond_those_A": 4.67, "Voronoi_volume_A3": 18.0}, "nearest_atom_to_that_site_now_A": 2.7, "over_the_lowest_form_eV": {"r²SCAN": 0.0}}], "formation_energy_eV": {"r²SCAN": 3.07, "PBEsol": 3.09, "RPBE": 2.85}, "main_hops": [{"hop": 1, "between_forms": ["A", "A"], "atoms_that_move_A": [["Ta", 2.53]], "Ta_at_the_top": {"neighbours_A": {"Ta": [2.79, 2.79, 2.79, 2.8, 2.8, 2.8]}, "next_atom_beyond_those_A": 3.43, "Voronoi_volume_A3": 21.2, "Bader_charge_e": -0.01}, "top_over_its_two_ends_eV": {"r²SCAN": [0.82, 0.82]}, "top_over_the_lowest_form_eV": {"r²SCAN": 0.82}}], "lowest_route_in_any_direction": {"hops_in_a_repeat": 1, "repeat_A": 2.86, "highest_hop": 1, "migration_barrier_eV": {"r²SCAN": 0.82, "PBEsol": 0.75, "RPBE": 0.73}}}, {"defect": "the Ta interstitial", "searched": {"PET-MAD": {"starts": 35, "forms": 2, "paths": 24}, "r²SCAN": {"forms": 2, "paths": 1}}, "forms": [{"form": "A", "Ta_atom_farthest_off_a_site": {"neighbours_A": {"Ta": [2.44, 2.44, 2.8, 2.8, 2.8, 2.8, 2.81, 2.81]}, "next_atom_beyond_those_A": 3.61, "Voronoi_volume_A3": 16.5, "from_the_nearest_Ta_site_A": 1.41, "Bader_charge_e": -0.47}, "host_atoms_well_off_their_sites": 3, "over_the_lowest_form_eV": {"r²SCAN": 0.0}}, {"form": "B", "Ta_atom_farthest_off_a_site": {"neighbours_A": {"Ta": [2.35, 2.5, 2.5, 2.76, 2.76, 3.06, 3.07, 3.07, 3.08]}, "next_atom_beyond_those_A": 3.43, "Voronoi_volume_A3": 16.3, "from_the_nearest_Ta_site_A": 1.18, "Bader_charge_e": -0.51}, "host_atoms_well_off_their_sites": 2, "over_the_lowest_form_eV": {"r²SCAN": 0.72}}], "formation_energy_eV": {"r²SCAN": 4.92, "PBEsol": 5.14, "RPBE": 4.86}, "main_hops": [{"hop": 1, "between_forms": ["A", "A"], "atoms_that_move_A": [["Ta", 0.84], ["Ta", 0.83], ["Ta", 0.83]], "Ta_at_the_top": {"neighbours_A": {"Ta": [2.44, 2.45, 2.75, 2.76, 2.76, 2.91, 2.92, 2.92]}, "next_atom_beyond_those_A": 3.31, "Voronoi_volume_A3": 16.5, "Bader_charge_e": -0.41}, "top": "Its higher end, as no barrier was found between the two.", "top_over_its_two_ends_eV": {"r²SCAN": [0.0, 0.0]}, "top_over_the_lowest_form_eV": {"r²SCAN": 0.0}}], "lowest_route_in_any_direction": {"hops_in_a_repeat": 1, "repeat_A": 5.72, "highest_hop": 1, "migration_barrier_eV": {"r²SCAN": 0.0, "PBEsol": 0.0, "RPBE": 0.0}}}], "at_the_boundary": [{"defect": "the Ta vacancy", "searched": {"PET-MAD": {"starts": 52, "forms": 29, "paths": 134}, "r²SCAN": {"forms": 14, "paths": 12, "further_tops_looked_at": 8}}, "forms": [{"form": "A", "emptiest_Ta_site_before_it_was_emptied": {"height_A": 0.0, "neighbours_A": {"Ta": [2.77, 2.77, 2.81, 2.81, 2.86, 2.89, 2.89, 2.96, 2.96]}, "next_atom_beyond_those_A": 3.66, "Voronoi_volume_A3": 18.6}, "nearest_atom_to_that_site_now_A": 2.07, "over_the_lowest_form_eV": {"r²SCAN": 0.0}}, {"form": "B", "emptiest_Ta_site_before_it_was_emptied": {"height_A": 0.0, "neighbours_A": {"Ta": [2.66, 2.75, 2.75, 2.79, 2.83, 2.83, 2.91, 2.91, 2.91, 2.96, 3.19, 3.19]}, "next_atom_beyond_those_A": 4.11, "Voronoi_volume_A3": 16.6}, "nearest_atom_to_that_site_now_A": 1.74, "host_atoms_well_off_their_sites": 5, "over_the_lowest_form_eV": {"r²SCAN": 0.0}}, {"form": "C", "emptiest_Ta_site_before_it_was_emptied": {"height_A": 0.0, "neighbours_A": {"Ta": [2.66, 2.75, 2.75, 2.79, 2.83, 2.83, 2.91, 2.91, 2.92, 2.97, 3.19, 3.19]}, "next_atom_beyond_those_A": 4.1, "Voronoi_volume_A3": 16.6}, "nearest_atom_to_that_site_now_A": 1.73, "host_atoms_well_off_their_sites": 5, "over_the_lowest_form_eV": {"r²SCAN": 0.06}}, {"form": "D", "emptiest_Ta_site_before_it_was_emptied": {"height_A": 3.9, "neighbours_A": {"Ta": [2.74, 2.76, 2.78, 2.79, 2.81, 2.81, 2.83, 2.87, 3.29, 3.33, 3.34, 3.55, 3.55]}, "next_atom_beyond_those_A": 4.08, "Voronoi_volume_A3": 17.6}, "nearest_atom_to_that_site_now_A": 2.09, "over_the_lowest_form_eV": {"r²SCAN": 0.09}}, {"form": "E", "emptiest_Ta_site_before_it_was_emptied": {"height_A": 3.89, "neighbours_A": {"Ta": [2.74, 2.75, 2.8, 2.81, 2.81, 2.83, 2.83, 2.86, 3.26, 3.32, 3.35, 3.56, 3.56]}, "next_atom_beyond_those_A": 4.07, "Voronoi_volume_A3": 17.7}, "nearest_atom_to_that_site_now_A": 2.04, "over_the_lowest_form_eV": {"r²SCAN": 0.09}}, {"form": "F", "emptiest_Ta_site_before_it_was_emptied": {"height_A": 3.89, "neighbours_A": {"Ta": [2.74, 2.75, 2.8, 2.81, 2.81, 2.83, 2.83, 2.86, 3.26, 3.32, 3.35, 3.56, 3.56]}, "next_atom_beyond_those_A": 4.07, "Voronoi_volume_A3": 17.7}, "nearest_atom_to_that_site_now_A": 1.82, "host_atoms_well_off_their_sites": 6, "over_the_lowest_form_eV": {"r²SCAN": 0.23}}, {"form": "G", "emptiest_Ta_site_before_it_was_emptied": {"height_A": 0.0, "neighbours_A": {"Ta": [2.77, 2.77, 2.81, 2.81, 2.86, 2.89, 2.89, 2.96, 2.96]}, "next_atom_beyond_those_A": 3.66, "Voronoi_volume_A3": 18.6}, "nearest_atom_to_that_site_now_A": 2.0, "host_atoms_well_off_their_sites": 3, "over_the_lowest_form_eV": {"r²SCAN": 0.41}}, {"form": "H", "emptiest_Ta_site_before_it_was_emptied": {"height_A": 0.0, "neighbours_A": {"Ta": [2.66, 2.75, 2.75, 2.79, 2.83, 2.83, 2.91, 2.91, 2.92, 2.97, 3.19, 3.19]}, "next_atom_beyond_those_A": 4.1, "Voronoi_volume_A3": 16.6}, "nearest_atom_to_that_site_now_A": 1.93, "over_the_lowest_form_eV": {"r²SCAN": 0.41}}, {"form": "I", "emptiest_Ta_site_before_it_was_emptied": {"height_A": 0.0, "neighbours_A": {"Ta": [2.77, 2.77, 2.81, 2.81, 2.86, 2.89, 2.89, 2.96, 2.96]}, "next_atom_beyond_those_A": 3.66, "Voronoi_volume_A3": 18.6}, "nearest_atom_to_that_site_now_A": 1.82, "host_atoms_well_off_their_sites": 6, "over_the_lowest_form_eV": {"r²SCAN": 0.41}}, {"form": "J", "emptiest_Ta_site_before_it_was_emptied": {"height_A": 0.0, "neighbours_A": {"Ta": [2.66, 2.75, 2.75, 2.79, 2.83, 2.83, 2.91, 2.91, 2.91, 2.96, 3.19, 3.19]}, "next_atom_beyond_those_A": 4.11, "Voronoi_volume_A3": 16.6}, "nearest_atom_to_that_site_now_A": 1.93, "over_the_lowest_form_eV": {"r²SCAN": 0.45}}, {"form": "K", "emptiest_Ta_site_before_it_was_emptied": {"height_A": 0.0, "neighbours_A": {"Ta": [2.77, 2.77, 2.81, 2.81, 2.86, 2.89, 2.89, 2.96, 2.96]}, "next_atom_beyond_those_A": 3.66, "Voronoi_volume_A3": 18.6}, "nearest_atom_to_that_site_now_A": 2.01, "host_atoms_well_off_their_sites": 3, "over_the_lowest_form_eV": {"r²SCAN": 0.45}}, {"form": "L", "emptiest_Ta_site_before_it_was_emptied": {"height_A": 4.09, "neighbours_A": {"Ta": [2.65, 2.7, 2.78, 2.79, 2.81, 2.85, 3.03, 3.03, 3.11, 3.28, 3.28, 3.39, 3.39]}, "next_atom_beyond_those_A": 4.48, "Voronoi_volume_A3": 17.5}, "nearest_atom_to_that_site_now_A": 2.28, "over_the_lowest_form_eV": {"r²SCAN": 0.5}}, {"form": "M", "emptiest_Ta_site_before_it_was_emptied": {"height_A": 1.51, "neighbours_A": {"Ta": [2.65, 2.81, 2.81, 2.81, 2.89, 2.89, 2.91, 2.91, 3.03, 3.08, 3.08, 3.33]}, "next_atom_beyond_those_A": 3.83, "Voronoi_volume_A3": 17.6}, "nearest_atom_to_that_site_now_A": 2.15, "over_the_lowest_form_eV": {"r²SCAN": 1.17}}], "main_hops": [{"hop": 1, "between_forms": ["A", "E"], "atoms_that_move_A": [["Ta", 1.89], ["Ta", 1.87]], "Ta_at_the_top": {"height_A": 3.03, "neighbours_A": {"Ta": [2.69, 2.79, 2.8, 2.86, 2.87, 2.98, 3.1, 3.21, 3.24, 3.32, 3.37, 3.44]}, "next_atom_beyond_those_A": 4.2, "Voronoi_volume_A3": 19.7, "Bader_charge_e": -0.09}, "top_over_its_two_ends_eV": {"r²SCAN": [0.36, 0.27]}, "top_over_the_lowest_form_eV": {"r²SCAN": 0.36}}, {"hop": 2, "between_forms": ["K", "A"], "atoms_that_move_A": [["Ta", 0.98]], "Ta_at_the_top": {"height_A": 0.02, "neighbours_A": {"Ta": [2.64, 2.68, 2.7, 2.71, 2.73, 2.86, 2.96, 3.03]}, "next_atom_beyond_those_A": 3.48, "Voronoi_volume_A3": 18.2, "Bader_charge_e": -0.47}, "top_over_its_two_ends_eV": {"r²SCAN": [0.05, 0.5]}, "top_over_the_lowest_form_eV": {"r²SCAN": 0.5}}, {"hop": 3, "between_forms": ["B", "G"], "atoms_that_move_A": [["Ta", 1.29], ["Ta", 1.14], ["Ta", 1.04], ["Ta", 1.0]], "Ta_at_the_top": {"height_A": 0.01, "neighbours_A": {"Ta": [2.63, 2.64, 2.71, 2.71, 2.82, 2.94, 2.95, 3.04, 3.05]}, "next_atom_beyond_those_A": 3.77, "Voronoi_volume_A3": 18.0, "Bader_charge_e": -0.49}, "top_over_its_two_ends_eV": {"r²SCAN": [0.63, 0.23]}, "top_over_the_lowest_form_eV": {"r²SCAN": 0.64}}, {"hop": 4, "between_forms": ["J", "H"], "atoms_that_move_A": [["Ta", 1.19]], "Ta_at_the_top": {"height_A": 0.0, "neighbours_A": {"Ta": [2.67, 2.94, 2.94, 3.14, 3.14, 3.3, 3.32, 3.36, 3.37, 3.37, 3.37, 3.38, 3.38, 3.39, 3.39]}, "next_atom_beyond_those_A": 4.2, "Voronoi_volume_A3": 21.8, "Bader_charge_e": 0.37}, "top_over_its_two_ends_eV": {"r²SCAN": [0.23, 0.27]}, "top_over_the_lowest_form_eV": {"r²SCAN": 0.67}}, {"hop": 5, "between_forms": ["I", "K"], "atoms_that_move_A": [["Ta", 1.19]], "Ta_at_the_top": {"height_A": 0.0, "neighbours_A": {"Ta": [2.68, 2.94, 2.94, 3.14, 3.15, 3.29, 3.31, 3.36, 3.36, 3.37, 3.37, 3.37, 3.38, 3.39, 3.4]}, "next_atom_beyond_those_A": 4.2, "Voronoi_volume_A3": 21.8, "Bader_charge_e": 0.37}, "top_over_its_two_ends_eV": {"r²SCAN": [0.26, 0.23]}, "top_over_the_lowest_form_eV": {"r²SCAN": 0.68}}, {"hop": 6, "between_forms": ["M", "L"], "atoms_that_move_A": [["Ta", 1.79]], "Ta_at_the_top": {"height_A": 3.11, "neighbours_A": {"Ta": [2.82, 2.82, 2.94, 2.95, 2.98, 2.98, 3.16, 3.18]}, "next_atom_beyond_those_A": 3.54, "Voronoi_volume_A3": 22.3, "Bader_charge_e": 0.03}, "top_over_its_two_ends_eV": {"r²SCAN": [0.05, 0.72]}, "top_over_the_lowest_form_eV": {"r²SCAN": 1.22}}, {"hop": 7, "between_forms": ["M", "A"], "atoms_that_move_A": [["Ta", 2.45]], "Ta_at_the_top": {"height_A": 0.55, "neighbours_A": {"Ta": [2.67, 2.82, 2.82, 2.83, 2.99, 2.99, 3.08, 3.19, 3.25, 3.25]}, "next_atom_beyond_those_A": 3.97, "Voronoi_volume_A3": 20.9, "Bader_charge_e": -0.25}, "top_over_its_two_ends_eV": {"r²SCAN": [0.07, 1.24]}, "top_over_the_lowest_form_eV": {"r²SCAN": 1.24}}, {"hop": 8, "between_forms": ["E", "L"], "atoms_that_move_A": [["Ta", 2.79], ["Ta", 2.53]], "Ta_at_the_top": {"height_A": 4.37, "neighbours_A": {"Ta": [2.68, 2.68, 2.73, 2.83, 2.98, 2.98, 3.02, 3.06, 3.09]}, "next_atom_beyond_those_A": 3.36, "Voronoi_volume_A3": 19.2, "Bader_charge_e": -0.17}, "top_over_its_two_ends_eV": {"r²SCAN": [1.22, 0.81]}, "top_over_the_lowest_form_eV": {"r²SCAN": 1.31}}], "lowest_route_along_[1-10]": {"hops_in_a_repeat": 8, "repeat_A": {"[1-10]": 14.02, "[22-1]": 0.0}, "highest_hop": 5}, "lowest_route_along_[22-1]": {"hops_in_a_repeat": 4, "repeat_A": {"[1-10]": 7.01, "[22-1]": 4.96}, "highest_hop": 8, "migration_barrier_eV": {"r²SCAN": 1.31, "PBEsol": 1.45, "RPBE": 1.17}}}, {"defect": "the Ta interstitial", "searched": {"PET-MAD": {"starts": 263, "forms": 17, "paths": 136}, "r²SCAN": {"forms": 7, "paths": 9, "further_tops_looked_at": 16}}, "forms": [{"form": "A", "Ta_atom_farthest_off_a_site": {"height_A": 1.26, "neighbours_A": {"Ta": [2.52, 2.66, 2.79, 2.8, 2.8, 2.91, 2.91, 2.98, 2.98]}, "next_atom_beyond_those_A": 3.41, "Voronoi_volume_A3": 17.2, "from_the_nearest_Ta_site_A": 1.32, "Bader_charge_e": -0.18}, "host_atoms_well_off_their_sites": 2, "over_the_lowest_form_eV": {"r²SCAN": 0.0}}, {"form": "B", "Ta_atom_farthest_off_a_site": {"height_A": 1.26, "neighbours_A": {"Ta": [2.51, 2.66, 2.79, 2.79, 2.8, 2.9, 2.93, 2.98, 2.98]}, "next_atom_beyond_those_A": 3.4, "Voronoi_volume_A3": 17.2, "from_the_nearest_Ta_site_A": 1.32, "Bader_charge_e": -0.18}, "host_atoms_well_off_their_sites": 2, "over_the_lowest_form_eV": {"r²SCAN": 0.08}}, {"form": "C", "Ta_atom_farthest_off_a_site": {"height_A": 1.77, "neighbours_A": {"Ta": [2.64, 2.69, 2.7, 2.71, 2.81, 2.87, 3.0, 3.15, 3.22, 3.25, 3.28]}, "next_atom_beyond_those_A": 3.68, "Voronoi_volume_A3": 18.1, "from_the_nearest_Ta_site_A": 1.58, "Bader_charge_e": -0.21}, "host_atoms_well_off_their_sites": 2, "over_the_lowest_form_eV": {"r²SCAN": 0.43}}, {"form": "D", "Ta_atom_farthest_off_a_site": {"height_A": 1.46, "neighbours_A": {"Ta": [2.68, 2.71, 2.73, 2.81, 2.87, 2.91, 2.97, 2.99, 3.08, 3.11, 3.24]}, "next_atom_beyond_those_A": 3.67, "Voronoi_volume_A3": 18.0, "from_the_nearest_Ta_site_A": 1.81, "Bader_charge_e": -0.14}, "host_atoms_well_off_their_sites": 7, "over_the_lowest_form_eV": {"r²SCAN": 0.6}}, {"form": "E", "Ta_atom_farthest_off_a_site": {"height_A": 2.45, "neighbours_A": {"Ta": [2.57, 2.6, 2.69, 2.81, 2.82, 2.91, 2.99, 2.99, 3.03, 3.04, 3.06, 3.26]}, "next_atom_beyond_those_A": 4.29, "Voronoi_volume_A3": 16.6, "from_the_nearest_Ta_site_A": 1.45, "Bader_charge_e": -0.29}, "host_atoms_well_off_their_sites": 4, "over_the_lowest_form_eV": {"r²SCAN": 1.47}}, {"form": "F", "Ta_atom_farthest_off_a_site": {"height_A": 2.45, "neighbours_A": {"Ta": [2.57, 2.6, 2.69, 2.81, 2.82, 2.91, 2.99, 3.0, 3.03, 3.04, 3.06, 3.29]}, "next_atom_beyond_those_A": 4.29, "Voronoi_volume_A3": 16.6, "from_the_nearest_Ta_site_A": 1.45, "Bader_charge_e": -0.29}, "host_atoms_well_off_their_sites": 4, "over_the_lowest_form_eV": {"r²SCAN": 1.59}}, {"form": "G", "Ta_atom_farthest_off_a_site": {"height_A": 2.45, "neighbours_A": {"Ta": [2.57, 2.6, 2.69, 2.81, 2.82, 2.91, 2.99, 3.0, 3.03, 3.04, 3.06, 3.29]}, "next_atom_beyond_those_A": 4.29, "Voronoi_volume_A3": 16.6, "from_the_nearest_Ta_site_A": 1.45, "Bader_charge_e": -0.29}, "host_atoms_well_off_their_sites": 4, "over_the_lowest_form_eV": {"r²SCAN": 1.59}}], "main_hops": [{"hop": 1, "between_forms": ["B", "D"], "atoms_that_move_A": [["Ta", 1.83], ["Ta", 1.25], ["Ta", 1.14], ["Ta", 1.05], ["Ta", 1.03], ["Ta", 0.86]], "Ta_at_the_top": {"height_A": 0.93, "neighbours_A": {"Ta": [2.68, 2.75, 2.8, 2.81, 2.81, 2.96, 2.99, 3.12, 3.29]}, "next_atom_beyond_those_A": 3.5, "Voronoi_volume_A3": 19.3, "Bader_charge_e": -0.16}, "top_over_its_two_ends_eV": {"r²SCAN": [1.31, 0.79]}, "top_over_the_lowest_form_eV": {"r²SCAN": 1.39}}, {"hop": 2, "between_forms": ["A", "D"], "atoms_that_move_A": [["Ta", 1.82], ["Ta", 1.24], ["Ta", 1.12], ["Ta", 1.05], ["Ta", 1.02], ["Ta", 0.89]], "Ta_at_the_top": {"height_A": 0.92, "neighbours_A": {"Ta": [2.69, 2.75, 2.8, 2.81, 2.81, 2.96, 2.99, 3.11, 3.31]}, "next_atom_beyond_those_A": 3.5, "Voronoi_volume_A3": 19.3, "Bader_charge_e": -0.16}, "top_over_its_two_ends_eV": {"r²SCAN": [1.4, 0.79]}, "top_over_the_lowest_form_eV": {"r²SCAN": 1.4}}, {"hop": 3, "between_forms": ["G", "B"], "atoms_that_move_A": [["Ta", 2.41], ["Ta", 1.72], ["Ta", 1.56], ["Ta", 1.09], ["Ta", 1.08]], "Ta_at_the_top": {"height_A": 2.28, "neighbours_A": {"Ta": [2.48, 2.54, 2.62, 2.78, 2.8, 2.87, 2.93, 3.05, 3.1, 3.11]}, "next_atom_beyond_those_A": 3.54, "Voronoi_volume_A3": 16.6, "Bader_charge_e": -0.46}, "top_over_its_two_ends_eV": {"r²SCAN": [0.67, 2.18]}, "top_over_the_lowest_form_eV": {"r²SCAN": 2.26}}], "lowest_route_along_[1-10]": {"hops_in_a_repeat": 5, "repeat_A": {"[1-10]": 7.01, "[22-1]": 4.96}, "highest_hop": 3, "migration_barrier_eV": {"r²SCAN": 2.26, "PBEsol": 2.44, "RPBE": 2.15}}, "lowest_route_along_[22-1]": {"hops_in_a_repeat": 5, "repeat_A": {"[1-10]": 7.01, "[22-1]": 4.96}, "highest_hop": 3, "migration_barrier_eV": {"r²SCAN": 2.26, "PBEsol": 2.44, "RPBE": 2.15}}}], "result": {"in the perfect crystal": {"carried_in_r²SCAN_by": "the Ta vacancy", "activation_energy_eV": {"r²SCAN": 3.89, "PBEsol": 3.84, "RPBE": 3.58}}, "along [1-10]": {"carried_in_r²SCAN_by": "the Ta vacancy"}, "along [22-1]": {"carried_in_r²SCAN_by": "the Ta vacancy", "activation_energy_eV": {"r²SCAN": 2.79, "PBEsol": 2.8, "RPBE": 2.52}}, "log10_rates": {"about": "The common logarithm of (kT/h) exp(−E/kT), per second, with that activation energy as E. The prefactor is assumed, and entropies and correlation are left out, so it may be off by a few powers of ten.", "at_100_C": {"perfect crystal": {"r²SCAN": -39.6, "PBEsol": -39.0, "RPBE": -35.5, "spread": 4.1}}, "at_400_C": {"perfect crystal": {"r²SCAN": -16.0, "PBEsol": -15.6, "RPBE": -13.7, "spread": 2.3}}}}, "structures": {"of": "the Ta vacancy, at the boundary, relaxed in r²SCAN", "cell_A": [[7.0106, -4.9572, 0.0], [7.0106, 4.9572, 0.0], [0.0, 0.0, 26.3652]], "boundary_at_z_A": 13.18, "symbols": "Ta Ta Ta Ta Ta Ta Ta Ta Ta Ta Ta Ta Ta Ta Ta Ta Ta Ta Ta Ta Ta Ta Ta Ta Ta Ta Ta Ta Ta Ta Ta Ta Ta Ta Ta Ta Ta Ta Ta Ta Ta Ta Ta Ta Ta Ta Ta Ta Ta Ta Ta Ta Ta Ta Ta Ta Ta Ta Ta Ta Ta Ta Ta Ta Ta Ta Ta Ta Ta Ta Ta Ta Ta Ta Ta Ta Ta Ta Ta Ta Ta Ta Ta Ta Ta Ta Ta Ta Ta Ta Ta Ta Ta Ta Ta Ta Ta Ta Ta", "lowest_form_A": [[4.65, -1.36, 0.0], [6.61, 0.83, 0.0], [8.02, -3.71, 0.0], [9.34, -1.12, 0.0], [12.1, 0.83, 0.0], [9.35, 1.74, 0.0], [7.04, 3.59, 0.0], [3.67, 1.25, 0.0], [2.34, -0.85, 1.51], [6.89, -1.75, 1.57], [4.79, 3.21, 1.57], [4.79, 3.21, 24.79], [6.89, -1.75, 24.8], [2.34, -0.85, 24.85], [9.34, 0.32, 2.4], [6.89, -4.62, 2.44], [4.8, 0.34, 2.44], [9.34, -2.71, 2.73], [7.19, 2.39, 2.9], [4.5, -2.56, 2.9], [11.66, -0.28, 3.92], [7.02, -0.3, 3.94], [2.34, -0.26, 4.12], [7.01, -3.0, 4.67], [4.68, 1.96, 4.66], [9.35, 1.95, 4.73], [9.33, -0.87, 5.38], [6.98, 4.11, 5.44], [4.72, -0.84, 5.46], [7.0, 1.34, 6.23], [11.67, 1.36, 6.23], [2.35, 1.38, 6.28], [11.68, -1.42, 6.98], [2.35, -1.38, 7.07], [7.01, -1.39, 7.06], [9.29, 0.8, 7.79], [7.05, -4.15, 7.8], [4.69, 0.83, 7.88], [4.68, -1.95, 8.65], [9.38, -2.0, 8.6], [6.98, 2.95, 8.6], [11.68, 0.22, 9.14], [6.92, 0.22, 9.41], [2.44, 0.22, 9.42], [9.41, 2.5, 10.2], [6.95, -2.45, 10.2], [4.68, 2.72, 10.55], [9.24, -0.29, 10.78], [7.13, 4.67, 10.78], [4.68, -0.75, 11.34], [9.24, -3.14, 11.67], [7.12, 1.81, 11.67], [11.69, 1.08, 11.66], [9.42, 1.5, 13.18], [7.34, -0.74, 13.19], [6.95, -3.46, 13.18], [10.34, -1.12, 13.18], [6.02, 3.84, 13.18], [4.68, 1.22, 13.19], [2.01, -0.74, 13.18], [11.69, 1.07, 14.7], [7.13, 1.82, 14.7], [9.24, -3.14, 14.7], [4.68, -0.78, 15.01], [7.13, 4.67, 15.58], [9.24, -0.29, 15.59], [4.68, 2.72, 15.81], [6.95, -2.45, 16.16], [9.41, 2.5, 16.17], [2.44, 0.22, 16.94], [6.92, 0.22, 16.95], [11.69, 0.22, 17.23], [6.98, 2.94, 17.77], [9.38, -2.01, 17.77], [4.68, -1.95, 17.72], [4.69, 0.83, 18.48], [7.05, -4.15, 18.57], [9.29, 0.8, 18.58], [7.01, -1.39, 19.3], [2.35, -1.38, 19.29], [11.68, -1.42, 19.38], [2.35, 1.37, 20.09], [11.67, 1.36, 20.14], [7.0, 1.34, 20.13], [4.72, -0.84, 20.91], [6.98, 4.11, 20.92], [9.33, -0.87, 20.98], [9.35, 1.95, 21.63], [4.68, 1.96, 21.7], [7.01, -3.0, 21.69], [2.34, -0.26, 22.25], [7.03, -0.3, 22.42], [11.66, -0.28, 22.45], [4.5, -2.56, 23.46], [7.19, 2.39, 23.47], [9.34, -2.71, 23.64], [4.8, 0.34, 23.92], [6.89, -4.62, 23.93], [9.34, 0.32, 23.96]], "top_of_the_easiest_route_A": [[4.65, -1.36, 0.0], [6.61, 0.83, 0.0], [8.02, -3.71, 0.0], [9.34, -1.12, 0.0], [12.1, 0.83, 0.0], [9.35, 1.74, 0.0], [7.04, 3.59, 0.0], [3.67, 1.25, 0.0], [2.34, -0.85, 1.51], [6.89, -1.75, 1.57], [4.79, 3.21, 1.57], [4.79, 3.21, 24.79], [6.89, -1.75, 24.8], [2.34, -0.85, 24.85], [9.35, 0.32, 2.4], [6.88, -4.62, 2.44], [4.8, 0.34, 2.44], [9.35, -2.71, 2.73], [7.19, 2.4, 2.91], [4.49, -2.57, 2.9], [11.67, -0.29, 3.92], [7.03, -0.29, 3.92], [2.34, -0.25, 4.11], [7.0, -3.0, 4.66], [4.68, 1.97, 4.66], [9.35, 1.95, 4.72], [9.36, -0.87, 5.37], [6.96, 4.12, 5.45], [4.71, -0.84, 5.44], [7.02, 1.35, 6.22], [11.68, 1.35, 6.22], [2.34, 1.38, 6.27], [11.68, -1.38, 7.05], [2.34, -1.36, 7.05], [7.02, -1.44, 7.0], [9.4, 0.82, 7.8], [7.0, -4.16, 7.88], [4.64, 0.82, 7.81], [4.66, -1.99, 8.62], [9.36, -1.99, 8.62], [7.01, 2.97, 8.58], [11.66, 0.26, 9.38], [7.02, 0.17, 9.15], [2.35, 0.26, 9.39], [9.32, 2.53, 10.29], [7.01, -2.44, 10.31], [4.7, 2.53, 10.29], [9.34, -0.35, 10.88], [7.0, 4.59, 10.82], [4.68, -0.36, 10.89], [9.39, -3.08, 11.75], [7.01, 1.25, 11.5], [11.64, 1.87, 11.75], [9.28, 1.24, 13.18], [7.02, -1.15, 13.18], [7.0, -3.83, 13.18], [11.2, -0.81, 13.18], [2.82, -0.81, 13.18], [4.73, 1.25, 13.18], [-0.0, -1.68, 13.18], [11.64, 1.88, 14.62], [7.01, 1.25, 14.87], [9.39, -3.08, 14.62], [4.68, -0.36, 15.47], [7.0, 4.59, 15.55], [9.34, -0.35, 15.48], [4.7, 2.53, 16.08], [7.01, -2.44, 16.05], [9.32, 2.53, 16.07], [2.35, 0.26, 16.97], [7.02, 0.17, 17.22], [11.66, 0.26, 16.98], [7.01, 2.96, 17.79], [9.36, -1.99, 17.74], [4.66, -1.99, 17.74], [4.64, 0.82, 18.55], [7.0, -4.16, 18.49], [9.4, 0.81, 18.56], [7.02, -1.44, 19.37], [2.34, -1.36, 19.31], [11.68, -1.38, 19.31], [2.34, 1.38, 20.1], [11.68, 1.35, 20.14], [7.02, 1.36, 20.14], [4.71, -0.84, 20.92], [6.96, 4.12, 20.92], [9.36, -0.87, 20.99], [9.35, 1.95, 21.64], [4.68, 1.96, 21.7], [7.01, -3.0, 21.7], [2.34, -0.25, 22.26], [7.03, -0.29, 22.44], [11.66, -0.29, 22.44], [4.49, -2.57, 23.46], [7.19, 2.4, 23.46], [9.35, -2.71, 23.64], [4.8, 0.34, 23.93], [6.88, -4.62, 23.92], [9.35, 0.32, 23.97]]}, "notes_on_the_results": {"doubts": ["For the Ta interstitial, at the boundary: in this narrow cell it can travel through its periodic image, by a closed row of displaced atoms or by leaving a part of itself behind, which is no lone defect's route. Such forms, and the hops whose proposed paths do so, were set aside. ", "For the Ta interstitial, at the boundary: its highest hop along [1-10] moves 5 atoms at once, by 7.9 Å in all, in a cell only 8.6 Å wide, so its barrier may depend on that width.", "For the Ta interstitial, at the boundary: its highest hop along [22-1] moves 5 atoms at once, by 7.9 Å in all, in a cell only 8.6 Å wide, so its barrier may depend on that width."]}, "run_times": ["search for forms and paths on the learned potential PET-MAD, 3 runs (99 to 101 atoms): 484 to 1,532 s each on 16 vCPUs (AMD EPYC).", "r²SCAN relaxations of forms, paths and saddles in the DFT code, 71 runs (99 to 129 atoms): 44 to 4,872 s each on 8 vCPUs (AMD EPYC, AMD EPYC 9755, Intel Xeon).", "search for forms and paths on the learned potential PET-MAD, 24 runs (99 to 129 atoms): 2 to 600 s each on 8 vCPUs (AMD EPYC, Intel Xeon).", "r²SCAN single point, with a search for lower electronic states, in the DFT code, 32 runs (99 to 101 atoms): 1,147 to 3,427 s each on 8 vCPUs (AMD EPYC, AMD EPYC 9755, Intel Xeon).", "PBEsol stresses of the perfect crystal, for its lattice, in the DFT code (1 atoms): 38 s on 16 vCPUs (Intel Xeon).", "PBEsol single point, with a search for lower electronic states, in the DFT code, 8 runs (99 to 101 atoms): 584 to 1,536 s each on 8 vCPUs (AMD EPYC, AMD EPYC 9755, Intel Xeon).", "RPBE stresses of the perfect crystal, for its lattice, in the DFT code (1 atoms): 9 s on 16 vCPUs (Intel Xeon).", "RPBE single point, with a search for lower electronic states, in the DFT code, 8 runs (99 to 101 atoms): 808 to 2,443 s each on 8 vCPUs (AMD EPYC 9755, Intel Xeon).", "r²SCAN single point, with a search for lower electronic states, in the DFT code, 5 runs (127 to 129 atoms): 503 to 2,206 s each on 16 vCPUs (Intel Xeon).", "PBEsol single point, with a search for lower electronic states, in the DFT code, 4 runs (127 to 129 atoms): 16 to 24 s each on one H100.", "RPBE single point, with a search for lower electronic states, in the DFT code, 4 runs (127 to 129 atoms): 19 to 28 s each on one H100."]}